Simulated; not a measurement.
{"formula": "Sr2CoOsO6", "space_group": "I4/m", "property": "relaxed structure and formation energy", "method": {"name": "r²SCAN", "program": "dft", "known_error": "On oxides and halides in our tests, it missed measured formation enthalpies by 0.07 eV per atom and volumes by 1% on average. Its competing phases and elements may have used any of our builds. Put on one zero, their energies agreed within 0.13 meV per atom in nine of ten, but about one magnetic run in fifty ended in another state."}, "notes": ["A learned potential took the relaxation's first steps, and DFT finished it. No distortion of lower symmetry was looked for, except any that an order of spins or orbitals brings, so the crystal may be unstable against one.", "The values with spin–orbit coupling rest on a further run, with no atom moved and the spins started along c. All the others leave it out.", "The hull is built from a list of measured and predicted phases of these elements, in the same method. Most of those were relaxed by a learned potential and then loosely by DFT, which in a few left the potential's cell as it was.", "In our tests the cohesive energies of 22 transition metals missed by 0.4 eV per atom on average, and a compound carries its elements' errors in proportion.", "A label such as O1 counts that element's sites, in the structure's order.", "Our list of phases has no other structure of this formula, so none was compared.", "Without a U, r²SCAN can turn an insulating oxide or halide with moments into a metal.", "The magnetic orders were compared without spin–orbit coupling, which is strong on Os, and can change which is lowest.", "r²SCAN can give a metal moments that are too large, or that the real one lacks, and can choose the wrong order."], "caution": "Some of these results are doubtful; see the notes after them.", "structure": {"cell": {"a": 5.483, "c": 8.049}, "sites": [["Sr", "4d", 0, 0.5, 0.25], ["Co", "2a", 0, 0, 0], ["Os", "2b", 0, 0, 0.5], ["O", "4e", 0, 0, 0.2592], ["O", "8h", 0.2229, 0.2825, 0]], "relaxed_in": "r²SCAN", "before_relaxation": {"source": "a calculated one from the Materials Project", "space_group": "I4/m", "cell": {"a": 5.558, "c": 8.179}, "sites": [["Sr", "4d", 0, 0.5, 0.25], ["Co", "2a", 0, 0, 0], ["Os", "2b", 0, 0, 0.5], ["O", "4e", 0, 0, 0.2624], ["O", "8h", 0.223, 0.2886, 0]]}}, "values": {"formation_energy_eV_per_atom": -2.101, "energy_above_hull_meV_per_atom": 0, "cohesive_energy_eV_per_atom": 5.45, "band_gap_eV": 0.0, "states_at_fermi_level_per_eV_per_atom": 0.2, "unenhanced_sommerfeld_coefficient_mJ_per_K2_per_mol_of_atoms": 0.47, "density_g_per_cm3": 7.14, "volume_Å3_per_atom": 12.1, "magnetic_order": "antiferromagnetic", "kind_of_order_is_decided_in_this_method": true, "net_moment_μB_per_formula_unit": 0.0, "formation_energy_with_spin_orbit_eV_per_atom": -2.104, "band_gap_with_spin_orbit_eV": 0.0, "states_at_fermi_level_with_spin_orbit_per_eV_per_atom": 0.2, "dimensions_of_bonding": 3, "is_polar": false, "nearest_neighbours_Å": {"Os–O": 1.93, "Co–O": 1.97, "Sr–O": 2.64}, "neighbours": {"Sr": "12 O (4 at 2.64, 4 at 2.74 and 4 at 2.96 Å) [SrO₁₂ cuboctahedron]", "Co": "6 O (4 at 1.97 and 2 at 2.09 Å) [CoO₆ octahedron]", "Os": "6 O (4 at 1.93 and 2 at 1.94 Å) [OsO₆ octahedron]", "O1": "1 Os at 1.94 Å, 1 Co at 2.09 Å (Os–O–Co 180°) and 4 Sr at 2.74 Å", "O2": "1 Os at 1.93 Å, 1 Co at 1.97 Å (Os–O–Co 166°) and 4 Sr (2 at 2.64 and 2 at 2.96 Å)"}, "shortest_distances_of_other_pairs_Å": {"Sr–Co": 3.4, "Sr–Os": 3.4, "Sr–Sr": 3.88, "Co–Os": 3.88}, "lowest_mixture_of_other_formulas": [{"formula": "Sr2OsO5", "space_group": "C2/m", "share_of_atoms": 0.686, "formation_energy_eV_per_atom": -2.281, "structure_is_from": "our own calculations"}, {"formula": "SrCo2O4", "space_group": "Pmmn", "share_of_atoms": 0.2, "formation_energy_eV_per_atom": -1.894, "structure_is_by_analogy": true}, {"formula": "Co3O4", "space_group": "Fd-3m", "share_of_atoms": 0.1, "formation_energy_eV_per_atom": -1.364, "structure_is_from": "the Materials Project"}, {"formula": "Os", "share_of_atoms": 0.014}], "energy_above_that_mixture_meV_per_atom": -22}, "measured": ["The measured magnetic order is antiferromagnetic, in a slightly monoclinic distortion of the tetragonal structure, at 2 K, by neutron diffraction, on a powder (Yan et al., arXiv:1312.0767, 2013).", "The measured Néel temperature is 108 K, from the heat capacity (quoted by Yan et al., arXiv:1312.0767, 2013).", "The measured Weiss temperature is −51 K, from a Curie–Weiss fit (quoted by Feng et al., arXiv:1612.05041, 2016).", "A real order can be non-collinear, or repeat over a longer distance than any of the few arrangements that are calculated."], "notes_on_the_results": {"notes": ["The states at the Fermi level are averaged over about 0.1 eV. Its bands overlap so little that this average may be what gives it most of them, so they and the Sommerfeld coefficient are only rough.", "Through its 12 O, Sr shares faces with 6 Sr, 4 Co and 4 Os, and corners with 12 Sr. Through its 6 O, Co shares faces with 8 Sr, and corners with 6 Os. Through its 6 O, Os shares faces with 8 Sr, and corners with 6 Co.", "The formation energy is relative to fcc Sr (ferromagnetic in r²SCAN, unlike the real metal; the moments lower that metal by about 8 meV per Sr atom), ferromagnetic fcc Co (lower in r²SCAN than its usual form), hcp Os and O₂ molecules.", "The relaxed crystal is itself among the listed phases, one from the Materials Project, and the Materials Project or the COD lists a sample in its space group.", "The pattern of the opposed spins is in doubt, since the order that was lowest in rougher runs seems to lack a change of structure by which the ground state gained.", "In its magnetic order, a distortion strains the crystal by up to 2.5% and shifts atoms by up to 0.03 Å, which is averaged out in the structure that is given. Before that averaging, Co has 6 O (2 at 1.90, 2 at 2.05 and 2 at 2.09 Å); Os has 6 O (2 at 1.92 and 4 at 1.94 Å).", "It has no gap, as the valence and conduction bands overlap, by at least 0.19 eV.", "With spin–orbit coupling it has no gap, as the valence and conduction bands overlap by at least 0.16 eV. Without it there is none, as they overlap by at least 0.19 eV. The two overlaps come from different k-points, so a change in them needn't all be the coupling's."]}, "run_times": {"relaxation_and_ground_state": ["r²SCAN single point, 5 runs (10 atoms, spin-polarised): from 15 s (4×4×4 k-mesh) to 38 s (144 k-points, light settings) on 4 vCPUs (AMD EPYC), summing to 2.2 min.", "r²SCAN single point (10 atoms, 9×9×9 k-mesh, spin-polarised): 26 s on 16 vCPUs (AMD EPYC).", "r²SCAN single point (20 atoms, 432 k-points, spin-polarised): 7.8 min on 32 vCPUs (AMD EPYC).", "r²SCAN relaxation (10 atoms, 300 k-points, spin-polarised, 11 steps): 2.3 min on 16 vCPUs (AMD EPYC).", "r²SCAN relaxation (20 atoms, 432 k-points, spin-polarised, 7 steps): 8.6 min on 32 vCPUs (AMD EPYC).", "r²SCAN single point, 4 runs (10 atoms, light settings): from 9 s (6×6×6 k-mesh) to 15 s (144 k-points, spin-polarised) on 4 vCPUs (AMD EPYC), summing to 47 s.", "r²SCAN single point, 10 runs (20 atoms, spin-polarised): from 7 s (108 k-points, light settings) to 32 s (432 k-points) on 16 vCPUs (AMD EPYC), summing to 2.3 min.", "r²SCAN relaxation, 4 runs (20 atoms, spin-polarised): from 19 s (150 k-points, 7 steps) to 55 s (432 k-points, 9 steps) on 16 vCPUs (AMD EPYC), summing to 2.2 min.", "r²SCAN single point, with its SCF unconverged (20 atoms, 432 k-points, spin-polarised): 5.0 min on 16 vCPUs (AMD EPYC).", "r²SCAN single point with band energies, 3 runs (20 atoms, 432 k-points, spin-polarised): from 33 s (bands at 15 k-points) to 46 s (bands at 242 k-points) on 16 vCPUs (AMD EPYC), summing to 1.9 min.", "r²SCAN single point with density of states (20 atoms, 72 k-points, 576-point k-mesh for the density of states, spin-polarised): 28 s on 16 vCPUs (AMD EPYC).", "r²SCAN+SOC single point with density of states (20 atoms, 72 k-points, 576-point k-mesh for the density of states): 2.0 min on 16 vCPUs (AMD EPYC).", "r²SCAN+SOC single point with band energies (20 atoms, 72 k-points, bands at 13 k-points): 54 s on 16 vCPUs (AMD EPYC).", "Together these used 14 vCPU-hours."]}}